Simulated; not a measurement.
{"formula": "Hf8CoAu2", "space_group": "C2/m", "property": "relaxed structure and formation energy", "method": {"name": "r²SCAN", "program": "our DFT code", "known_error": "On magnetic metals in our tests, it missed measured formation enthalpies by 0.08 eV per atom and volumes by 2% on average. Its competing phases and elements may have used any of our builds. Put on one zero, their energies agreed within 0.13 meV per atom in nine of ten, but about one magnetic run in fifty ended in another state."}, "notes": ["A learned potential took the relaxation's first steps, and DFT finished it. No distortion of lower symmetry was looked for, except any that an order of spins or orbitals brings, so the crystal may be unstable against one.", "The values with spin–orbit coupling rest on a further run, with no atom moved and the spins started along c. All the others leave it out. In our tests on six compounds, our DFT code and VASP differed by 0.01 eV per atom on average in the coupling's effect on the formation energy.", "The hull is built from a list of measured and predicted phases of these elements, in the same method. Most of those were relaxed by a learned potential and then loosely by DFT, which in a few left the potential's cell as it was.", "In our tests the cohesive energies of 22 transition metals missed by 0.4 eV per atom on average, and a compound carries its elements' errors in proportion.", "The states at the Fermi level are averaged over about 0.1 eV.", "A label such as Hf1 counts that element's sites, in the structure's order.", "The formation energy is relative to hcp Hf, ferromagnetic fcc Co (lower in r²SCAN than its usual form) and fcc Au.", "Our list of phases has no other structure of this formula, so none was compared.", "r²SCAN puts the magnetic metals Cr, Fe and Co too low in energy beside many of their compounds, so one that has been made can seem unstable, most of all where that element is among its competing phases. In our tests, the formation energies of CoSb, Co₂P, Zr₂Co, HfCo₂, FeGe, FeSi and Cr₃Si lay about 0.1 to 0.2 eV per atom above measured ones, but those of Pt's alloys with Cr or Fe (CrPt₃, FePt, FePt₃ and Fe₃Pt) lay about as far below.", "r²SCAN can give a metal moments that are too large, or that the real one lacks, and can choose the wrong order."], "structure": {"cell": {"a": 15.818, "b": 4.684, "c": 6.007, "beta": 94.58}, "sites": [["Hf", "4i", 0.088, 0, 0.43], ["Hf", "4i", 0.1669, 0, 0.9024], ["Hf", "4i", 0.293, 0, 0.4073], ["Hf", "4i", 0.4687, 0, 0.2535], ["Co", "2a", 0, 0, 0], ["Au", "4i", 0.3431, 0, 0.8601]], "relaxed_in": "r²SCAN", "before_relaxation": {"source": "a calculated one from the Alexandria database", "space_group": "C2/m", "cell": {"a": 15.852, "b": 4.722, "c": 5.963, "beta": 93.57}, "sites": [["Hf", "4i", 0.0884, 0, 0.43], ["Hf", "4i", 0.1615, 0, 0.9092], ["Hf", "4i", 0.2932, 0, 0.4008], ["Hf", "4i", 0.4704, 0, 0.2497], ["Co", "2a", 0, 0, 0], ["Au", "4i", 0.3391, 0, 0.8545]]}}, "values": {"formation_energy_eV_per_atom": -0.258, "energy_above_hull_meV_per_atom": 69, "cohesive_energy_eV_per_atom": 5.94, "band_gap_eV": 0.0, "states_at_fermi_level_per_eV_per_atom": 0.57, "unenhanced_sommerfeld_coefficient_mJ_per_K2_per_mol_of_atoms": 1.35, "density_g_per_cm3": 14.08, "volume_Å3_per_atom": 20.17, "magnetic_order": "antiferromagnetic", "kind_of_order_is_decided_in_this_method": true, "net_moment_μB_per_formula_unit": 0.0, "formation_energy_with_spin_orbit_eV_per_atom": -0.279, "band_gap_with_spin_orbit_eV": 0.0, "states_at_fermi_level_with_spin_orbit_per_eV_per_atom": 0.56, "dimensions_of_bonding": 3, "is_polar": false, "nearest_neighbours_Å": {"Hf–Au": 2.75, "Hf–Co": 2.75}, "neighbours": {"Hf1": "1 Co at 2.84 Å, 10 Hf at 2.97 to 3.50 Å and 2 Au at 3.16 Å", "Hf2": "1 Co at 2.75 Å, 3 Au (2 at 2.75 and 1 at 2.82 Å) and 10 Hf at 3.01 to 3.71 Å", "Hf3": "4 Au (1 at 2.77, 1 at 3.44 and 2 at 3.49 Å) and 10 Hf at 2.97 to 3.71 Å", "Hf4": "2 Co at 2.86 Å, 2 Au at 2.96 and 3.11 Å and 9 Hf at 3.00 to 3.28 Å", "Co": "8 Hf (2 at 2.75, 2 at 2.84 and 4 at 2.86 Å) [cube]", "Au": "11 Hf at 2.75 to 3.49 Å"}, "shortest_distances_of_other_pairs_Å": {"Co–Au": 3.47}, "lowest_mixture_of_other_formulas": [{"formula": "Hf2Au", "space_group": "I4/mmm", "share_of_atoms": 0.545, "formation_energy_eV_per_atom": -0.461, "structure_is_from": "the Materials Project"}, {"formula": "Hf", "share_of_atoms": 0.273}, {"formula": "HfCo", "space_group": "Pm-3m", "share_of_atoms": 0.182, "formation_energy_eV_per_atom": -0.412, "structure_is_from": "the Materials Project"}], "energy_above_that_mixture_meV_per_atom": 69}, "run_times": {"relaxation_and_ground_state": ["The learned potential PET-OMat, first guess at the structure, which DFT may not use (11 atoms): 11 s on 4 vCPUs (AMD EPYC).", "Our DFT code, r²SCAN single point, 2 runs (11 atoms): 20 s (200 k-points, light settings) and 24 s (48 k-points, spin-polarised) on 4 vCPUs (Intel Xeon).", "Our DFT code, r²SCAN single point, 12 runs (spin-polarised): from 22 s (11 atoms, 216 k-points, light settings) to 3.1 min (22 atoms, 216 k-points) on 16 vCPUs (Intel Xeon), summing to 12 min.", "Our DFT code, r²SCAN relaxation (11 atoms, 192 k-points, spin-polarised, 8 steps): 74 s on 16 vCPUs (Intel Xeon).", "Our DFT code, r²SCAN single point with band energies (22 atoms, 216 k-points, bands at 162 k-points, spin-polarised): 3.4 min on 16 vCPUs (Intel Xeon).", "Our DFT code, r²SCAN single point with density of states (22 atoms, 50 k-points, 400-point k-mesh for the density of states, spin-polarised): 62 s on 16 vCPUs (Intel Xeon).", "Our DFT code, r²SCAN+SOC single point with density of states (22 atoms, 50 k-points, 400-point k-mesh for the density of states): 6.7 min on 16 vCPUs (Intel Xeon).", "Together these used 6.5 vCPU-hours."]}}